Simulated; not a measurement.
{"formula": "SbO(AsO4)", "space_group": "P2_12_12_1", "property": "point defect", "of": {"defect": "Cl on O's site", "site": ["O", "4a", 0.0503, 0.5011, 0.9675]}, "method": {"name": "r²SCAN supercell at one k-point, searched from several starting structures in PBEsol, relaxed in VASP, given its energies by single points in our DFT code, corrected for its size, and set against HSE06's band edges", "program": "VASP 6.6.1 for the supercells' structures, with our DFT code for their energies, our DFT code for the band edges and the permittivity, and pydefect 0.10.1 for the correction", "known_error": "Twenty donors' levels were 0.15 eV from measured ones on average, but the seven deeper than 0.1 eV were 0.4 off and the worst 1.4; formation energies were 0.5 eV off for Schottky and Frenkel pairs, nearly all in halides, and a like calculation of neutral oxygen vacancies was 0.8 eV off. All those tests but the oxygen vacancies' had VASP's energies for the supercells, and not our DFT code's. The cells weren't relaxed again in our DFT code, which would usually change the energies only slightly. A capture's relaxation and emission peak are more sensitive to that."}, "notes": ["The remaining notes are on the crystal's structure and ground state.", "The gap in r²SCAN is typically 20 to 30% too narrow, by our tests."], "caution": "Some of these results are doubtful; see the notes after them.", "structure": {"cell": {"a": 4.923, "b": 8.789, "c": 9.215}, "sites": [["Sb", "4a", 0.1171, 0.152, 0.3972], ["As", "4a", 0.1069, 0.5291, 0.7879], ["O", "4a", 0.0503, 0.5011, 0.9675], ["O", "4a", 0.0797, 0.8243, 0.0283], ["O", "4a", 0.1778, 0.6123, 0.2454], ["O", "4a", 0.1869, 0.0201, 0.8061], ["O", "4a", 0.2226, 0.706, 0.7494]], "relaxed_in": "r²SCAN", "starting_structure": "a calculated one from the Materials Project"}, "values": {"host_band_gap_eV": 3.97, "stable_charges": [1, -1], "transition_levels": [{"charges": "+1/-1", "above_valence_band_eV": 2.88, "below_conduction_band_eV": 1.08}], "formation_energy_with_fermi_level_at_valence_band_top_eV": {"+1": -0.77, "0": 2.41, "-1": 5.0}, "formation_energy_with_fermi_level_in_mid_gap_eV": 1.21, "growth_for_these_energies": {"favours_the_defect": "most", "chemical_potentials_from_elements_at_0_K_eV": {"Cl": -1.2, "O": -1.38}, "in_equilibrium_with": ["Cl₂ gas at 1000 K and 1 bar", "solid As₂O₃ from the Materials Project", "solid SbO₂ from the Materials Project"]}, "capture_of_a_carrier": {"charge_before": -1, "captures": "hole", "zero_phonon_line_eV": 2.59, "relaxation_energy_eV": 0.93, "mean_phonon_energy_meV": 62, "huang_rhys_factor": 14.9, "classical_barrier_to_nonradiative_capture_eV": 0.74, "emission_peak_if_radiative_eV": 1.66, "emission_width_at_300_K_eV": 0.62}}, "ground_state": {"method": "r²SCAN", "program": "our DFT code", "energy_above_hull_meV_per_atom": 0, "magnetic_order": "none"}, "notes_on_the_results": {"notes": ["Charges from +1 to −1 were calculated, in a supercell of 56 atoms whose images lie 9.8 Å apart. There, at one mean-value k-point, away from Γ, VASP relaxed 15 defect structures with PBEsol, and then, with r²SCAN, the best at each charge that the defect held. A relaxation stops, often at its first step in the second functional, once it is predicted to gain under 4 meV more in the first or 8 meV in the second, and that gain is counted. One that runs out of steps may have up to 50 meV left. The size correction (after Kumagai and Oba) uses a static permittivity of 6.5 to 8.4 by axis. Of three sites it is on the one that is lowest at a charge of +1, by 0.15 and 0.23 eV in PBEsol. Its other charges were started only there, and on another site its levels may differ. Of the five sites that O has, only three were calculated.", "Aligned by the mean electrostatic potential, HSE06's valence-band top lies 0.89 eV below r²SCAN's, and its conduction-band bottom 0.34 eV above r²SCAN's, whose gap is 2.74 eV with the supercell's settings. These values leave out spin–orbit coupling, which hardly changes the ground state's gap. Unless it is said below, a deep level stays put while those edges move, so its depth changes by that edge's shift.", "The formation energies and levels are from single points in our DFT code with r²SCAN, at the same k-point, on the structures that VASP relaxed: the perfect cell's and the defect's at charges of +1, 0 and −1. The elements' energies are our DFT code's too, as the chemical potentials are. The structures, the spins, the orbitals that decide which states count and the relaxation that follows a capture are VASP's. So are r²SCAN's own gap and band edges above, and the energy by which the perfect crystal traps a carrier, which therefore compares only roughly with the energies here.", "The level (+1/−1) takes more than one electron at once (negative U), and there the charge 0 lies 0.29 eV higher.", "At a charge of +1, it has 1 As at 2.19 Å and 1 Sb at 2.59 Å, where O had 1 As at 1.70 Å and 1 Sb at 2.00 Å, and lies 0.6 Å off the site. At a charge of −1, it has 1 Sb at 2.31 Å and 2 O at 2.73 to 2.80 Å, where O had 1 As at 1.70 Å, 1 Sb at 2.00 Å and 2 O at 2.64 to 2.75 Å (of which 1 As is now 3.48 Å away), and lies 0.5 Å off the site, and one As atom has moved 1.7 Å away from the defect's site.", "At a charge of −1 the defect can capture a hole from the valence-band top, which frees 2.59 eV. The atoms then move, by 4.0 amu^½ Å in mass-weighted distance, and give 0.93 eV to phonons, so the emission peaks at 1.66 eV. Of that relaxation, 0.34 eV is the correction for the cell's size, mostly for the ions' polarisation beyond it. The motion and its forces are only those within the cell. By the forces that set off that motion, the phonons' mean energy is 62 meV, and so the Huang–Rhys factor is 15. That makes the band 0.57 eV wide at half its height in the cold, and 0.62 eV at 300 K. The two states' parabolas cross 0.74 eV up, which is the classical barrier to capture without light. Any error in HSE06's gap passes into these energies. This capture is at the level (0/−1), 2.59 eV above the valence-band top and 1.38 eV below the conduction-band bottom. That isn't among the levels above, since the state at a charge of 0 misses being stable by 0.29 eV where it comes nearest. In that state, with one unpaired electron and 68% of the atoms' spin on one As and two O, it has 1 Sb at 2.31 Å and 2 O at 2.69 to 2.81 Å, where O had 1 As at 1.70 Å, 1 Sb at 2.00 Å and 2 O at 2.64 to 2.75 Å (of which 1 As is now 3.27 Å away), and lies 0.5 Å off the site, and one As atom has moved 1.4 Å away from the defect's site. Stiff modes rule the phonons' mean energy, so the Huang–Rhys factor is a lower bound. The hole is taken from its band's edge, though by this method it first traps itself in this crystal, by 0.86 eV, which would lower the zero-phonon line by as much. In our tests in GaN, this method's emission peaks were 0.15 to 0.9 eV too low.", "Cl₂ and O₂ are taken as no richer than at 1000 K and 1 bar, and all else is at 0 K. With the Fermi level less than 0.77 eV above the valence-band top its energy is below zero, so it would form until it had pushed the Fermi level back. The supercell's shape and volume were held, and the strain around this Cl reaches its images, so the formation energies may be too high or too low.", "Only the nearest neighbours are listed, so longer bonds may be left out. HSE06 often makes so wide a gap too narrow, by a few tenths of an eV or, in the widest, by over 2 eV, so levels may lie further from one edge or both than is given, and one just inside the true gap may be missed. The edges' error also passes into the formation energies of charged states, and of those with a shallow or localised carrier.", "The remaining notes are on the crystal's structure and ground state.", "Only estimates put some other structures of this formula higher, so one may still be lower. They rest partly on a stored DFT result in our DFT code's r²SCAN+rVV10, shifted by a fit to the scale of our DFT code's r²SCAN, and partly on a structure that a learned potential relaxed, and DFT didn't."]}, "run_times": {"this_property": ["Our DFT code, r²SCAN single point, 5 runs: from 14 s (56 atoms, 1 k-point) to 26 s (56 atoms, 1 k-point, spin-polarised) on 4 vCPUs, summing to 98 s.", "Our DFT code, HSE06 single point with band energies (28 atoms, 45 k-points, bands at 1 k-point): 3.5 min on 16 vCPUs (AMD EPYC).", "Our DFT code, r²SCAN single point with band energies (28 atoms, 54 k-points, bands at 4 k-points): 37 s on 4 vCPUs (AMD EPYC).", "Our DFT code, r²SCAN DFPT Γ-point phonons, permittivity and Born charges with their ground state (28 atoms, 54 k-points, further k-points of its own for the field's response): 2.5 min on 16 vCPUs (AMD EPYC).", "pydefect, finite-size charge corrections, 15 runs: 2 to 3 s each on 4 vCPUs (AMD EPYC), summing to 43 s.", "Its runs, timed or not, include those on the perfect crystal, and any on an element, but not those behind its hull of competing phases."]}}